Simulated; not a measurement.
{"material": "amorphous Si₅₆Ge₄₄ oxide", "nominal_atomic_percent": {"Ge": 14.67, "O": 66.67, "Si": 18.67}, "how_its_cells_were_made": "The learned potential PET-MAD-S 1.6 cooled 6 melts of about 102 atoms (starting temperature 4000 to 4400 K) at 87 to 97 K/ps, with its pressure corrected to DFT's, to 45% of their starting temperature, and then to 300 K in a few ps. VASP, in r²SCAN+rVV10 without spin, then relaxed each glass's atoms and volume at 0 K. Springs kept the hot anions from pairing. So fast a quench leaves more disorder than a real glass has, and the composition may really crystallise or unmix.", "cell": "Number 5 of 6. One cell's values scatter about the glass's.", "atoms_in_the_cell": {"Ge": 15, "O": 68, "Si": 19}, "structure": {"method": "A learned potential's quench, last relaxed in r²SCAN+rVV10 by our DFT code.", "cubic_cell_side_angstrom": 11.481, "positions_angstrom": {"Ge": [[4.67, 4.79, 5.39], [7.93, 2.79, 1.03], [4.26, 6.97, 11.3], [5.47, 3.61, 8.13], [1.96, 3.69, 4.5], [9.63, 7.32, 2.25], [2.84, 1.38, 0.93], [7.48, 7.39, 0.21], [6.6, 0.87, 7.26], [2.2, 0.19, 9.59], [0.72, 8.44, 3.15], [9.77, 0.04, 1.82], [0.37, 6.53, 0.53], [2.33, 4.6, 1.44], [11.22, 1.77, 3.84]], "O": [[0.18, 9.0, 7.13], [5.78, 7.31, 0.59], [3.26, 5.89, 0.72], [10.19, 1.28, 5.15], [7.94, 7.48, 1.92], [8.26, 0.67, 6.79], [3.82, 11.01, 4.54], [6.63, 3.18, 2.13], [2.37, 4.73, 3.16], [7.9, 5.99, 10.73], [1.82, 9.78, 3.24], [2.54, 0.73, 2.52], [6.41, 0.81, 9.0], [9.0, 4.18, 1.31], [10.05, 5.85, 3.11], [2.91, 3.09, 0.89], [6.49, 10.61, 4.31], [7.03, 1.65, 4.13], [9.17, 1.57, 1.25], [1.06, 10.5, 9.06], [1.77, 0.7, 11.22], [2.66, 8.65, 5.96], [8.71, 11.12, 3.15], [6.87, 6.7, 8.4], [4.21, 10.28, 2.07], [7.01, 2.13, 11.21], [3.55, 3.48, 5.17], [10.9, 3.33, 3.1], [6.5, 4.22, 9.38], [1.73, 3.9, 9.9], [0.54, 6.26, 10.29], [2.36, 4.09, 7.45], [10.03, 10.34, 0.55], [6.03, 4.29, 4.44], [4.6, 6.32, 9.72], [11.26, 0.49, 2.64], [3.54, 8.56, 10.98], [8.65, 2.21, 9.29], [10.47, 8.72, 2.9], [0.81, 4.62, 5.46], [4.14, 3.01, 9.06], [8.15, 8.78, 10.88], [1.25, 7.51, 1.74], [10.12, 9.69, 9.35], [5.12, 8.83, 5.33], [5.61, 10.24, 11.34], [10.59, 3.74, 9.99], [10.22, 7.1, 0.6], [8.5, 3.82, 3.9], [6.12, 2.51, 6.92], [3.72, 10.82, 9.54], [0.59, 7.75, 4.75], [0.65, 4.86, 1.01], [4.47, 0.96, 0.52], [1.34, 2.07, 4.46], [4.04, 6.4, 5.02], [8.34, 11.35, 10.42], [2.05, 1.6, 8.55], [1.5, 6.67, 6.97], [10.15, 2.62, 7.39], [0.03, 4.95, 8.08], [10.68, 11.46, 7.43], [5.12, 4.94, 7.06], [8.79, 4.78, 8.44], [5.51, 8.8, 9.24], [4.42, 7.42, 7.39], [6.52, 0.19, 1.92], [5.48, 11.19, 6.62]], "Si": [[9.81, 1.16, 6.72], [7.54, 5.46, 9.23], [1.17, 8.07, 6.23], [1.17, 5.1, 6.95], [11.22, 10.16, 8.22], [2.57, 3.13, 8.74], [7.61, 1.23, 10.01], [7.21, 0.2, 3.38], [3.07, 10.79, 3.12], [7.0, 3.24, 3.71], [0.35, 4.74, 9.68], [4.04, 7.78, 5.9], [9.63, 4.3, 2.83], [5.37, 7.29, 8.65], [5.19, 10.43, 5.22], [5.22, 11.15, 1.13], [9.18, 10.0, 10.66], [9.59, 3.38, 8.73], [4.56, 9.64, 10.26]]}}, "density": {"method": "The volume that VASP's r²SCAN+rVV10 gave after the learned potential's quench.", "known_error": "It was 4% from the measured density (root mean square) in 45 oxide glasses and dense films.", "g_per_cm3": 2.97}, "thermal_conductivity": {"method": "Calculated by the harmonic theory of Allen and Feldman, in r²SCAN+rVV10 without spin, by our plane-wave PAW DFT code. That relaxed the cell's atoms again at its volume, to 0.003 eV/Å, and found its force constants by perturbation theory, at 500 eV and Γ. They were interpolated to 4×4×4 wavevectors, with the long-ranged forces of the Born charges. A mode's diffusivity sums its couplings to the others by the heat flux, and we gave that sum's delta function a Gaussian's standard deviation of 1.3 meV, which is four spacings of the lower half of the modes. The modes have Bose–Einstein statistics, and the structure is frozen at every temperature. Anharmonicity, the long free paths of sound waves, any electrons' heat and a film's interfaces are left out.", "known_error": "It usually reads low, and it failed its check on films. For about 55 bulk oxide glasses at room temperature, it gave a median 0.8 of the measured value, and 0.65 to 1.1 for eight in ten. About a quarter of those were measured as diffusivities, which we multiplied by our own heat capacities. For 19 oxide and nitride films the median was 0.8 too, but that range was 0.5 to 1.6, and it predicted the changes between one laboratory's films no better than assuming none. In–Zn and In–Ga–Zn oxides read 0.45 to 0.75, and no oxide of Hf or Zr could be checked. Other temperatures are nearly unchecked, and the cold values can be much lower still, as Si₃N₄'s was at 100 K.", "at_300_k_w_per_m_k": 0.718, "along_x_y_and_z_at_300_k_w_per_m_k": [0.654, 0.805, 0.694], "by_temperature_w_per_m_k": {"100 K": 0.424, "150 K": 0.549, "200 K": 0.626, "250 K": 0.679, "300 K": 0.718, "400 K": 0.773, "500 K": 0.807, "600 K": 0.83}}, "dielectric_response": {"method": "Perturbation theory in r²SCAN+rVV10 by our DFT code, on a shifted 2×2×2 mesh, with the ions' part from the harmonic modes at Γ. One soft mode can dominate that part in a cell.", "known_error": "These weren't themselves checked against measurements. In 356 oxide cells both constants were a median 2% above those of a method in VASP, whose static constant erred by about 25% against measured oxides. That one was 1.6 to 1.8 times too high for five of nine films with much La or Zr, and only 0.4 to 0.6 of the four highest measured constants, those of Nb₂O₅, SrTa₂O₆, LaLuO₃ and a bismuth borate.", "electronic_dielectric_constant": 2.4, "static_dielectric_constant": 4.67, "mean_born_charges_e": {"Ge": 3.25, "O": -1.63, "Si": 3.29}}, "run_times": ["r²SCAN+rVV10 relaxation, perturbation theory with a field and Allen–Feldman sums in our DFT code (102 atoms): 692 s on 16 vCPUs (AMD EPYC)."]}